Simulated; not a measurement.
{"formula": "ScCo4Sn2Ge4", "space_group": "I-42m", "property": "optical response and colour of a metal", "method": {"name": "r²SCAN", "program": "dft", "known_error": "In our tests on 21 metals, its reflectance near 633 nm missed the measured one by 4 percentage points in the median, but by 19 to 28 in copper, TiN and AuAl₂, and in an earlier test by 38 in VN."}, "notes": ["The spectrum is that of independent particles, without local fields or spin–orbit coupling. The free electrons' damping isn't calculated, but taken as 0.1 eV. The transitions between bands are smeared by 0.1 eV, and their lifetimes, which would smooth peaks and dips, are left out.", "A reflectance is a flat surface's at normal incidence, and the colour is that of its mirror reflection in daylight. They and ε are means over polarisations. The film is free-standing and has that mean ε, and the sunlight is AM1.5G. The sphere is far smaller than the wavelength, and a value for a range is a mean over photon energy.", "The lowest plasmon is taken as the first energy at which ε₁ rises through zero with an ε₂ under 2, or under 5 if that zero is sharp. The strongest peak of energy loss can lie far higher. Over 8 eV ε₁ often grazes zero, so the plasmon can be many eV wide, and another zero could have counted. Its energy hasn't been tested against measurement.", "The remaining notes are on the crystal's structure and ground state.", "r²SCAN puts the magnetic metals Cr, Fe and Co too low in energy beside many of their compounds, so one that has been made can seem unstable, most of all where that element is among its competing phases. r²SCAN puts grey tin, the reference for Sn, about 0.1 eV per atom too far below white tin, the metal (against the real difference in Mehl et al., arXiv:2010.07168). So a metal's formation energy can be about 0.1 eV too high for each Sn atom, as our fit to measured intermetallics also finds, with a wide scatter. That changes its energy above the hull only where elemental Sn is a competing phase."], "values": {"unscreened_plasma_energy_of_free_electrons_eV": 2.56, "least_unscreened_plasma_energy_over_polarisations_eV": 2.06, "polarisation_of_plasmon_and_onset": "across c", "lowest_plasmon_eV": 17.31, "interband_onset_eV": null, "reflectance_percent": {"450 nm": 49, "550 nm": 52, "633 nm": 52, "650 nm": 52}, "permittivity_at_633_nm": {"ε1": 13, "ε2": 24}, "interband_ε2": {"0.5 eV": 22, "0.75 eV": 16, "1 eV": 10, "1.25 eV": 12, "1.5 eV": 21, "2 eV": 24, "3 eV": 18, "5 eV": 15}, "colour_CIELAB": {"L*": 77, "a*": -1, "b*": 3, "C*": 3}, "sunlight_absorbed_by_an_opaque_piece_percent": 51, "daylight_through_a_10_nm_film_percent": 19, "width_of_hyperbolic_range_eV": 0.0, "absorption_of_a_small_sphere_in_water_um2_per_um3": {"400 to 700 nm": 10, "700 to 1350 nm": 3.1}, "mean_interband_ε2_from_800_to_2500_nm": 15}, "structure": {"cell": {"a": 6.482, "c": 8.317}, "sites": [["Sc", "2a", 0, 0, 0], ["Co", "8i", 0.1708, 0.1708, 0.4113], ["Sn", "4c", 0, 0.5, 0], ["Ge", "8i", 0.1688, 0.1688, 0.7028]], "relaxed_in": "r²SCAN", "starting_structure": "a calculated one from the Open Quantum Materials Database"}, "ground_state": {"method": "r²SCAN", "program": "dft", "energy_above_hull_meV_per_atom": 86, "magnetic_order": "none"}, "notes_on_the_results": {"notes": ["The free electrons' plasma energy is 2.56 eV (2.8 across c and 2.1 along c). The plasmon is given for light polarised across c, where the crystal conducts best. That polarisation's ε₁ first rises through zero at 0.68 eV, but with an ε₂ of 18 that is too damped to count as a plasmon. The lowest zero that is sharp, or has little loss, is the plasmon at 17.31 eV.", "Up to 8 eV, the mean ε₂ of the transitions between bands has a local peak of 24 at 2.1 eV. For light polarised across c, the ε₂ of the transitions between bands is already over 1 at 0.3 eV, the lowest energy that is looked at, so no onset is given. A clear window, in which it stays under 1 just above the plasmon, is looked for only where the plasmon lies under 5 eV.", "At 633 nm, depending on the polarisation, it reflects 52% across c and 50% along c, a contrast of 2 points.", "The absorption of a small sphere of it in water has no strong, clear peak between 0.5 and 5 eV, but rises to 37 μm² per μm³ by 5 eV. The sphere's plasmon needs ε₁ near −3.5 and a small ε₂.", "From 4.16 eV to 4.54 eV, ε₁ is negative for one polarisation and positive for another, and that is the widest of several such stretches. But to count as hyperbolic it has to be larger in size than ε₂ in both, and no such range is 0.05 eV wide. Within that stretch it comes nearest at 4.44 eV, where ε is −0.66 + 13i across c and 1.3 + 16i along c."]}, "run_times": {"this_property": ["r²SCAN single point with independent-particle optics (11 atoms, 7×7×7 k-mesh, 161 bands, k·p interpolation between the k-points): 2.1 min on 4 vCPUs (AMD EPYC)."]}}